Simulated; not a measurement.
{"title": "Cl* → Cl(g), at a surface In atom on InP(110)", "sort": "desorption of a radical", "process": "epitaxy on InP from the vapour, or its doping, pretreatment or contamination", "equation": "Cl* → Cl(g)", "surface": "InP(110): unreconstructed, and the face of cleavage rather than the usual one of growth. It is clean but for the reacting site. The site is two bonded surface atoms (In and P), of which the first bears Cl and the second nothing. The step takes place at the first of those two atoms. In the equation, * marks a group on the surface.", "series": [{"series": "desorption of a radical, as the reaction changes (crystal: InP; face: (110); cover of the other sites: none; other atom's group: nothing; at a surface In atom)", "what_changes": "the reaction", "here": "Cl* → Cl(g)"}, {"series": "desorption of a radical, as the face changes (reaction: Cl* → Cl(g); crystal: InP; cover of the other sites: none; other atom's group: nothing; at a surface In atom)", "what_changes": "the face", "here": "(110)"}, {"series": "desorption of a radical, as the crystal changes (reaction: Cl* → Cl(g); face: (110); cover of the other sites: none; other atom's group: nothing)", "what_changes": "the crystal", "here": "InP, at a surface In atom"}], "method": {"slab": "The slab has 5 atomic layers, and was built at the bulk's r²SCAN+rVV10 lattice constants. Its lowest layer is held, as is the underside's ending of H. The top's reconstruction and cover were chosen, and weren't tested against others. For this record DFT relaxed all but the 24 held atoms of the slab's 73 (In₃₀P₃₀H₁₂Cl), in a periodic cell of 12.49 by 11.77 Å at 90° (1.47 nm²) that is 25 Å high.", "dft": "Plane-wave PAW DFT in our DFT code, with a cutoff of 510 eV (around which the plane waves fade out), a 2×2 mesh of k-points shifted from Γ by 0.5 and 0.5 of a step, Gaussian smearing of 0.02 eV and a dipole correction. Each gas is one molecule in a box, at the same cutoff. Structures were converged on r²SCAN+rVV10's own forces, to 0.03 eV/Å unless a doubt says otherwise, by our optimiser, in which a learned potential only chooses the next point. Each energy is then a single point with a search for lower electronic states, magnetic ones included. The values in HSE06-D3(BJ), rev-vdW-DF2, RPBE and ωB97M-V are such single points on r²SCAN+rVV10's structures, and not those methods' own minima or saddles. RPBE has no dispersion term, so can put a state that dispersion binds, as it does a large adsorbed molecule, far too high.", "search": "Where a state's sites or forms were searched, that was done with the potential PET-MAD (PET-MAD-S 1.6, learned from r²SCAN without spin), with D3(BJ) added. DFT relaxed the lowest few, and its lowest is given, passing over any that were seen to have split or swapped atoms. A lower form may exist.", "warnings": "The optimiser's points go through the program's interface for dynamics, which can warn of a trajectory's energy whenever the search jumps to an unrelated structure. A real change of electronic state at a given structure shows against its single point, and is then listed as a doubt."}, "known_errors": ["Too few measurements were found to check this sort of step. Against the measured barrier to methyl's desorption from GaAs(001), whose face and coverage needn't be ours, r²SCAN+rVV10 was 0.37 eV too low (19% of its size). On the same structures the error was 0.26 eV (13%) in HSE06-D3(BJ), 0.36 eV (18%) in rev-vdW-DF2, 0.74 eV (38%) in RPBE.", "On our structures, mostly of non-metals, VASP's single points repeated 133 of r²SCAN+rVV10's barriers to 0.008 eV on average (1% of their mean size), and 159 reaction energies to 0.012 eV (1%). A finer k-mesh moved such values by under 0.01 eV on average (under 1%), and by 0.17 eV at most.", "Energies are electronic ones, extrapolated to no smearing, with no zero-point, thermal or entropy terms and no spin–orbit coupling. They hold for this slab and coverage, and the slab's size wasn't varied for this case."], "values": [{"quantity": "desorption energy", "definition": "The energy that it takes to break the In–Cl bond and carry the radical to the gas, with the surface relaxed before and after. No path between the two was calculated.", "eV": {"r²SCAN+rVV10": 2.53, "HSE06-D3(BJ)": 2.45, "rev-vdW-DF2": 2.43, "RPBE": 2.06}, "agreement": "The slab's 3 methods with dispersion agree on the sign, and span 0.10 eV, or 4% of r²SCAN+rVV10's value. RPBE, without dispersion, has the same sign as r²SCAN+rVV10."}], "states": {"about": "All of these are r²SCAN+rVV10's, unless a key names another method. An atom's number is its place in the cell, and a bonded neighbour is any atom within about 1.3 times the sum of the covalent radii, which at a saddle can be a mere contact. Atoms' moments are Hirshfeld's. A slab's gap and edges are those of the whole thin slab at its k-points, surface states and underside included, so they aren't the material's own. Those points omit Γ, so they can overstate even the slab's gap, and serve only to compare states. The dipole is the whole cell's, and is positive where its positive end is on top.", "each": [{"state": "the surface before", "formula": "In₃₀P₃₀H₁₂Cl", "forms_relaxed_by_dft": 2, "bonded_neighbours_Å": {"In8": "Cl73 2.37, P4 2.51, P20 2.56, P5 2.62", "Cl73": "In8 2.37"}, "bader_charges_e": {"In8": 1.13, "Cl73": -0.64}, "moments_muB": {"cell": 1.0, "P5": 0.7}, "gap_eV": {"r²SCAN+rVV10": 0.66, "HSE06-D3(BJ)": 1.11}, "band_edges_from_the_vacuum_eV": {"r²SCAN+rVV10": {"highest_filled": -5.95, "lowest_empty": -5.29}, "HSE06-D3(BJ)": {"highest_filled": -6.16, "lowest_empty": -5.05}}, "dipole_e_Å": -0.32, "positions_Å": "P4 2.04 4.09 16.02; P5 6.19 4.48 15.57; In8 3.91 5.75 15.76; P20 4.16 7.24 13.68; Cl73 4.13 7.20 17.62"}, {"state": "the surface after", "formula": "In₃₀P₃₀H₁₂", "forms_relaxed_by_dft": 2, "bonded_neighbours_Å": {"In8": "P5 2.51, P4 2.51, P20 2.52"}, "bader_charges_e": {"In8": 0.87}, "gap_eV": {"r²SCAN+rVV10": 1.96, "HSE06-D3(BJ)": 2.37}, "band_edges_from_the_vacuum_eV": {"r²SCAN+rVV10": {"highest_filled": -5.62, "lowest_empty": -3.65}, "HSE06-D3(BJ)": {"highest_filled": -5.82, "lowest_empty": -3.45}}, "dipole_e_Å": -0.02, "positions_Å": "P4 2.08 4.15 15.97; P5 6.24 4.14 15.97; In8 4.16 5.39 15.32; P20 4.16 7.28 13.66"}, {"state": "Cl in the gas", "formula": "Cl", "bonded_neighbours_Å": {"Cl1": "none"}, "bader_charges_e": {"Cl1": 0.0}, "moments_muB": {"molecule": 1.0, "Cl1": 1.0}}]}, "run_times": ["relaxations with the learned potential PET-MAD and D3(BJ), 2 runs (72 to 73 atoms): 19 to 25 s each on 8 vCPUs (AMD EPYC).", "r²SCAN+rVV10 relaxation in our DFT code, with the learned potential PET-MAD choosing the steps, 4 runs (72 to 73 atoms): 39 to 742 s each on 16 vCPUs (AMD EPYC, Intel Xeon).", "r²SCAN+rVV10 single point in our DFT code, with a search for lower electronic states, 4 runs (72 to 73 atoms): 83 to 339 s each on 16 vCPUs (AMD EPYC, AMD EPYC 9755, Intel Xeon).", "rev-vdW-DF2 single point in our DFT code, with a search for lower electronic states, 2 runs (72 to 73 atoms): 44 to 157 s each on 16 vCPUs (AMD EPYC, Intel Xeon).", "RPBE single point in our DFT code, with a search for lower electronic states, 2 runs (72 to 73 atoms): 36 to 97 s each on 16 vCPUs (AMD EPYC).", "HSE06-D3(BJ) single point in our DFT code, with a search for lower electronic states, 2 runs (72 to 73 atoms): 18 to 19 s each on one H100.", "ωB97M-V single point in our DFT code, with a search for lower electronic states (72 atoms): 48 s on one H200.", "r²SCAN+rVV10 relaxation of a molecule in our DFT code, with the learned potential PET-MAD choosing the steps (1 atoms): 79 s on 8 vCPUs (AMD EPYC).", "r²SCAN+rVV10 single point of a molecule in our DFT code, with a search for lower electronic states (1 atoms): 112 s on 8 vCPUs (AMD EPYC).", "rev-vdW-DF2 single point of a molecule in our DFT code, with a search for lower electronic states (1 atoms): 89 s on 8 vCPUs (AMD EPYC).", "RPBE single point of a molecule in our DFT code, with a search for lower electronic states (1 atoms): 29 s on 8 vCPUs (AMD EPYC).", "HSE06-D3(BJ) single point of a molecule in our DFT code, with a search for lower electronic states (1 atoms): 28 s on 8 vCPUs (AMD EPYC).", "ωB97M-V single point of a molecule in our DFT code, with a search for lower electronic states (1 atoms): 81 s on 8 vCPUs (AMD EPYC)."]}